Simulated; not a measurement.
{"formula": "BaMo3O10", "space_group": "P2_1/c", "property": "Seebeck coefficient against doping and temperature", "of": {"carriers": "holes"}, "method": {"name": "Boltzmann equation at a constant relaxation time, on r²SCAN's bands with spin–orbit coupling", "program": "The DFT code and BoltzTraP2 26.3.1", "known_error": "In our only tests with gaps over 1 eV in r²SCAN, on three oxides and TiCoSb, whose gaps reach 2.2 eV, it fell short of all 14 measured coefficients, typically by a third. Our checks add no k-points between the lines that a note describes, so a value can occasionally be off by several times what they show, above all where many bands cross near an edge, as in a supercell."}, "notes": ["Each mass is that of one parabolic band with as many holes and the same conductivity or Seebeck coefficient.", "The values without an axis are for grains of all orientations side by side. In so low a symmetry the axes are the conductivity's principal ones, which are found anew at each doping and temperature.", "While one sign of carrier conducts, the coefficient depends on how the relaxation time changes with energy, and not on its length. The second set of values has scattering in proportion to the density of states, which in doped crystals missed measurements by more, nearly always falling short, and sometimes had the wrong sign.", "The highest power factor is sought among the dopings of 10¹⁷ to 10²¹ per cm³ that give the coefficient the carriers' own sign, and leave the Fermi level within 0.5 eV of the gap.", "Doping only moves the Fermi level in the static crystal's bands, which is crude at 10²¹ per cm³. Phonon drag and polarons are left out, and whether the crystal can be so doped or so heated isn't calculated.", "The remaining notes are on the crystal's structure and ground state.", "The gap in r²SCAN is typically 20 to 30% too narrow, by our tests."], "caution": "Some of these results are doubtful; see the notes after them.", "structure": {"cell": {"a": 7.063, "b": 7.571, "c": 15.136, "beta": 106.34}, "sites": [["Ba", "4e", 0.1779, 0.1276, 0.3165], ["Mo", "4e", 0.2817, 0.1371, 0.6002], ["Mo", "4e", 0.3296, 0.6474, 0.6348], ["Mo", "4e", 0.3479, 0.6276, 0.4148], ["O", "4e", 0.1068, 0.1468, 0.6607], ["O", "4e", 0.111, 0.6113, 0.6617], ["O", "4e", 0.1464, 0.1297, 0.4877], ["O", "4e", 0.189, 0.6153, 0.3066], ["O", "4e", 0.1961, 0.636, 0.4909], ["O", "4e", 0.3439, 0.6127, 0.1195], ["O", "4e", 0.3663, 0.1205, 0.1149], ["O", "4e", 0.4318, 0.1128, 0.929], ["O", "4e", 0.4332, 0.6394, 0.9157], ["O", "4e", 0.4953, 0.135, 0.7577]], "relaxed_in": "r²SCAN", "starting_structure": "a calculated one from the Materials Project"}, "values": {"net_doping_per_cm3": [1e+18, 1e+19, 1e+20, 1e+21], "seebeck_coefficient_microvolt_per_K": {"300 K": [752, 553, 355, 159], "600 K": [811, 612, 414, 216], "900 K": [851, 652, 454, 257]}, "seebeck_coefficient_with_scattering_by_density_of_states_microvolt_per_K": {"300 K": [713, 515, 317, 127], "600 K": [795, 597, 399, 205], "900 K": [842, 644, 445, 250]}, "seebeck_coefficient_by_axis_microvolt_per_K": {"best conducting": {"300 K": [null, null, null, null], "600 K": [null, null, null, null], "900 K": [null, null, null, null]}, "second": {"300 K": [763, 564, 366, 174], "600 K": [838, 640, 442, 246], "900 K": [883, 685, 487, 290]}, "third": {"300 K": [722, 523, 325, 128], "600 K": [801, 603, 405, 211], "900 K": [861, 663, 465, 271]}}, "conductivity_over_relaxation_time_1e18_per_ohm_m_s": {"300 K": [0.0018, 0.018, 0.17, 1.5], "600 K": [null, null, null, null], "900 K": [null, null, null, null]}, "conductivity_over_relaxation_time_by_axis_1e18_per_ohm_m_s": {"best conducting": {"300 K": [null, null, null, null], "600 K": [null, null, null, null], "900 K": [null, null, null, null]}, "second": {"300 K": [0.001, 0.01, 0.1, 0.87], "600 K": [0.00067, 0.0067, 0.067, 0.63], "900 K": [0.00058, 0.0058, 0.058, 0.56]}, "third": {"300 K": [0.00082, 0.0082, 0.079, 0.6], "600 K": [0.00039, 0.0039, 0.039, 0.34], "900 K": [0.00029, 0.0029, 0.029, 0.27]}}, "fermi_level_below_the_valence_band_top_eV": {"300 K": [-0.18, -0.12, -0.06, 0.01], "600 K": [-0.41, -0.29, -0.17, -0.05], "900 K": [-0.65, -0.48, -0.3, -0.11]}, "conductivity_mass_in_electron_masses": {"300 K": [16, 16, 16, 19], "600 K": [null, null, null, null], "900 K": [null, null, null, null]}, "seebeck_mass_in_electron_masses": {"300 K": [7.4, 7.4, 7.3, 6.7], "600 K": [5.8, 5.8, 5.8, 5.5], "900 K": [5.3, 5.3, 5.3, 5.2]}, "highest_power_factor_over_relaxation_time_1e10_W_per_m_K2_s": {"300 K": 3.9, "600 K": null, "900 K": null}, "doping_at_that_power_factor_per_cm3": {"300 K": 7e+20, "600 K": null, "900 K": null}, "seebeck_coefficient_at_that_power_factor_microvolt_per_K": {"300 K": 195, "600 K": null, "900 K": null}, "gap_of_these_bands_eV": 2.75}, "ground_state": {"method": "r²SCAN", "program": "dft", "energy_above_hull_meV_per_atom": 6, "magnetic_order": "none"}, "notes_on_the_results": {"notes": ["The holes are so heavy that they may hop rather than move in bands, which the calculation assumes.", "The bands have a gap of 2.75 eV, against a gap of 2.75 eV without spin–orbit coupling.", "The sums count the calculated bands' states within 1.2 eV of the band edges, with BoltzTraP2's limit on the Fermi function's argument (fd._FD_XMAX) set to 60. For the second set, our script finds the mean squared velocity at each energy in bins of 0.005 meV, on up to eight randomly shifted k-meshes.", "BoltzTraP2 interpolated the bands from 527 k-points that symmetry leaves distinct, and misses further points near the edges by about 1 meV. The crystal's lattice planes lie up to 14.5 Å apart, so each k-point near a band edge was put on a line of 16 across the zone, at right angles to those planes. As a check, the sums were repeated with lines of half as many, and with a Fourier series that is smoother from one line to the next, each time with other random shifts. That changes the given tables of Seebeck coefficients and conductivities by 5% or less, with a coefficient's size taken as at least 86 μV/K and at most 500. Any that it changes by over 5%, or doesn't give, is null, as is an axis's coefficient wherever its conductivity is. So is any mass or power factor that rests on one, or itself changes by over 10%, or whose best doping isn't settled.", "The remaining notes are on the crystal's structure and ground state.", "The crystal's relaxation began in space group P2_1 with 56 atoms in the primitive cell, and ended within 0.03 Å of the higher symmetry of space group P2_1/c."]}, "run_times": {"this_property": ["r²SCAN+SOC single point with band energies, 4 runs (56 atoms, 18 k-points): from 2.4 min (bands at 20 k-points) to 4.5 min (bands at 43 k-points) on 16 vCPUs (AMD EPYC), summing to 14 min.", "r²SCAN+SOC single point with band energies, 5 runs (56 atoms, 18 k-points): from 5.3 min to 17 min (both of those: bands at 83 k-points) on 16 vCPUs (Intel Xeon), summing to 59 min.", "BoltzTraP2, band interpolation and Boltzmann transport, 3 runs (56 atoms, 52 bands): from 21 s (267 irreducible k-points) to 40 s (527 irreducible k-points) on 4 vCPUs (AMD EPYC), summing to 92 s.", "Together these used 19 vCPU-hours."]}}